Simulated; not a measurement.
{"formula": "Pd3ZnIn2", "space_group": "P4/mmm", "property": "electric field gradients and quadrupole couplings", "method": {"name": "r²SCAN", "program": "our DFT code", "known_error": "In our tests on 74 crystals, 83 quadrupole couplings of various elements lay typically 10% from the measured ones, and within 25% four times in five, though small ones can be far off."}, "notes": ["The gradients are for atoms at rest. Vzz is the tensor's principal value of largest size. A coupling is the size of eQVzz/h, for the isotope's tabulated quadrupole moment Q (Stone, IAEA, INDC(NDS)-0833, 2021). A site's number counts its element's sites in the structure's order.", "Spin–orbit coupling is left out, which can move the gradients at and beside In. In our tests it moved some heavy elements' by next to nothing, and Bi's in Bi₂Se₃ by over half."], "caution": "Some of these results are doubtful; see the notes after them.", "structure": {"cell": {"a": 3.188, "c": 9.605}, "sites": [["Pd", "1a", 0, 0, 0], ["Pd", "2g", 0, 0, 0.3495], ["Zn", "1d", 0.5, 0.5, 0.5], ["In", "2h", 0.5, 0.5, 0.176]], "relaxed_in": "r²SCAN", "starting_structure": "a calculated one from the Alexandria database"}, "values": {"sites": {"Pd1": {"Vzz_1e21_V_per_m2": 1.83, "asymmetry": 0.0, "isotope": "105Pd", "quadrupole_coupling_size_MHz": 29.2, "highest_NQR_line_MHz": 8.76}, "Pd2": {"Vzz_1e21_V_per_m2": -1.13, "asymmetry": 0.0, "isotope": "105Pd", "quadrupole_coupling_size_MHz": 18.1, "highest_NQR_line_MHz": 5.42}, "Zn": {"Vzz_1e21_V_per_m2": 0.76, "asymmetry": 0.0, "isotope": "67Zn", "quadrupole_coupling_size_MHz": 2.24, "highest_NQR_line_MHz": 0.672}, "In": {"Vzz_1e21_V_per_m2": -1.05, "asymmetry": 0.0, "Vzz_axis": "along c (towards a neighbouring Zn)", "isotope": "115In", "quadrupole_coupling_size_MHz": 19.6, "highest_NQR_line_MHz": 3.27}}}, "ground_state": {"method": "r²SCAN", "program": "our DFT code", "energy_above_hull_meV_per_atom": 25, "magnetic_order": "none"}, "notes_on_the_results": {"notes": ["By Löwdin's projections, In's p orbital along the axis of Vzz holds 0.81 electrons, and the two across it 0.73 each on average. These counts move charge from anions to cations, so they compare only between sites with like neighbours, and to about 0.03 electron. In our tests an imbalance of under 0.2 electron followed the gradient poorly.", "The gradient at Pd1 and Pd2 is what is left of large parts that cancel. In our repeats of gradients over 0.3 × 10²¹ V/m² that passed our other checks, our DFT code's and VASP's sizes differed by over a quarter at 3 of 36 sites of Pd and 12 of 55 of Pt.", "At Pd1, Pd2 and Zn, a coarser mesh of k-points may change the gradient by up to a quarter, or by 0.04 × 10²¹ V/m² where it is small."]}, "run_times": {"this_property": ["Our DFT code, r²SCAN single point with electric field gradients (6 atoms, 3,888 k-points): 13 s on 16 vCPUs (AMD EPYC).", "Our DFT code, r²SCAN single point with electric field gradients (6 atoms, 1,960 k-points): 22 s on 4 vCPUs (AMD EPYC).", "Our DFT code, r²SCAN single point (6 atoms, 968 k-points): 18 s on 4 vCPUs (AMD EPYC).", "Together these used 6.1 vCPU-minutes."]}}